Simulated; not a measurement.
{"formula": "MgHf4Ru5", "space_group": "P4/mmm", "property": "Mössbauer parameters", "of": {"nucleus": "99Ru"}, "method": {"name": "r²SCAN", "program": "dft", "known_error": "In our tests its isomer shifts missed 11 measured ones by 0.06 mm/s on average, of a range of 1.9."}, "notes": ["The parameters are for atoms at rest. Velocities are for the γ ray of 89.4 keV. The coupling is eQVzz, for the excited level's tabulated quadrupole moment Q of +231 mb (Stone, IAEA, INDC(NDS)-0833, 2021). A site's number counts its element's sites in the structure's order.", "The isomer shift is against Ru metal, from the density at the nucleus by a straight line that is fitted to the measured shifts of 11 sites. Four of those are complex ions, which we calculated in salts of our own choice. We haven't compared this nucleus's calculated couplings with measured ones.", "Spin–orbit coupling is left out, which can move the gradients at and beside Hf. In our tests it moved some heavy elements' by next to nothing, and Bi's in Bi₂Se₃ by over half."], "structure": {"cell": {"a": 3.22, "c": 15.94}, "sites": [["Mg", "1a", 0, 0, 0], ["Hf", "2g", 0, 0, 0.1923], ["Hf", "2g", 0, 0, 0.3975], ["Ru", "1d", 0.5, 0.5, 0.5], ["Ru", "2h", 0.5, 0.5, 0.1006], ["Ru", "2h", 0.5, 0.5, 0.2995]], "relaxed_in": "r²SCAN", "starting_structure": "a calculated one from the Alexandria database"}, "values": {"sites": {"Ru1": {"isomer_shift_mm_per_s": -0.1, "quadrupole_coupling_mm_per_s": 0.01, "Vzz_1e21_V_per_m2": 0.083, "asymmetry": 0, "Vzz_axis": "along c"}, "Ru2": {"isomer_shift_mm_per_s": -0.25, "quadrupole_coupling_mm_per_s": -0.06, "Vzz_1e21_V_per_m2": -0.71, "asymmetry": 0, "Vzz_axis": "along c"}, "Ru3": {"isomer_shift_mm_per_s": -0.1, "quadrupole_coupling_mm_per_s": 0.02, "Vzz_1e21_V_per_m2": 0.26, "asymmetry": 0, "Vzz_axis": "along c"}}, "mean_isomer_shift_mm_per_s": -0.16}, "ground_state": {"method": "r²SCAN", "program": "dft", "energy_above_hull_meV_per_atom": 27, "magnetic_order": "none"}, "notes_on_the_results": {"notes": ["By Löwdin's projections, Ru1's d orbitals hold 7.43 electrons, and dxy + dx²−y² − (dxz + dyz)/2 − dz² is 0.00, with z along the axis of Vzz; Ru2's d orbitals hold 7.67 electrons, and dxy + dx²−y² − (dxz + dyz)/2 − dz² is −0.03, with z along the axis of Vzz; Ru3's d orbitals hold 7.43 electrons, and dxy + dx²−y² − (dxz + dyz)/2 − dz² is 0.00, with z along the axis of Vzz. These counts move charge from anions to cations, so they compare only between sites with like neighbours, and to about 0.03 electron. A positive imbalance makes Vzz more positive, but uneven p orbitals, which aren't counted, often outweigh it."]}, "run_times": {"this_property": ["r²SCAN single point with electric field gradients, 2 runs (10 atoms): 16 s (1,176 k-points) and 28 s (2,400 k-points) on 16 vCPUs (AMD EPYC).", "r²SCAN single point (10 atoms, 512 k-points): 44 s on 4 vCPUs (AMD EPYC).", "Together these used 15 vCPU-minutes."]}}